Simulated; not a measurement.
{"formula": "Al(SO4)(OH)", "space_group": "C2/c", "property": "dielectric response", "method": {"name": "r²SCAN perturbation theory, at 0 K", "program": "dft"}, "notes": ["Harmonic stretches of bonds to H lie several per cent above the real ones.", "Any group that turns in the real crystal, and would add to the static permittivity, is held here in one orientation.", "The indices and the reflectance, at normal incidence, hold well below the gap and above the vibrations, and the polarisability is by Clausius and Mossotti's relation. A single permittivity is a mean over directions, and the single index and the reflectance follow from the mean electronic permittivity. The principal indices are listed lowest first, and the birefringence is their spread.", "Tensors have x along a and y in the plane of a and b, and a Born tensor is that of the atom at its site's listed position, with a row for each direction of the field. An element's sites are numbered in the structure's order.", "The listed frequencies are harmonic, at Γ and transverse, with each degenerate set given once. Stability away from Γ wasn't calculated.", "The remaining notes are on the crystal's structure and ground state.", "The gap in r²SCAN is typically 20 to 30% too narrow, by our tests."], "structure": {"cell": {"a": 7.116, "b": 7.056, "c": 7.016, "beta": 119.27}, "sites": [["Al", "4a", 0, 0, 0], ["H", "4e", 0, 0.2222, 0.25], ["S", "4e", 0, 0.6234, 0.25], ["O", "4e", 0, 0.0853, 0.25], ["O", "8f", 0.0021, 0.2562, 0.5791], ["O", "8f", 0.1881, 0.502, 0.8457]], "relaxed_in": "r²SCAN", "starting_structure": "a calculated one from the Materials Project"}, "values": {"static_permittivity": 6.73, "electronic_permittivity": 2.59, "ionic_permittivity": 4.14, "refractive_index": 1.61, "principal_refractive_indices": [1.593, 1.608, 1.624], "birefringence": 0.031, "reflectance_below_the_gap": 0.054, "electronic_polarisability_Å3_per_formula_unit": 6.34, "static_permittivity_tensor": [[8.37, 0, 1.63], [0, 5.45, 0], [1.63, 0, 6.36]], "electronic_permittivity_tensor": [[2.56, 0, 0.02], [0, 2.64, 0], [0.02, 0, 2.56]], "born_charges_e": [{"site": "Al", "mean": 3.33, "tensor": [[3.45, 0.34, 0.17], [0.5, 3.31, 0.19], [0.19, -0.5, 3.24]]}, {"site": "H", "mean": 0.53, "tensor": [[0.45, 0, -0.06], [0, 0.65, 0], [-0.07, 0, 0.48]]}, {"site": "S", "mean": 3.72, "tensor": [[3.63, 0, 0.11], [0, 3.88, 0], [0.1, 0, 3.65]]}, {"site": "O1", "mean": -1.44, "tensor": [[-1.34, 0, 0.32], [0, -1.32, 0], [0.31, 0, -1.66]]}, {"site": "O2", "mean": -1.54, "tensor": [[-1.13, 0.39, 0.35], [0.39, -1.87, -0.64], [0.36, -0.75, -1.61]]}, {"site": "O3", "mean": -1.53, "tensor": [[-1.96, -0.53, -0.62], [-0.51, -1.39, -0.29], [-0.62, -0.25, -1.25]]}], "infrared_active_frequencies_cm-1": [150, 163, 193, 252, 302, 321, 325, 356, 367, 398, 423, 490, 540, 590, 616, 665, 676, 692, 1076, 1087, 1179, 1185, 1204, 3739], "permittivity_that_each_adds": [0.41, 0.0, 0.05, 0.08, 0.3, 0.25, 0.08, 1.49, 0.34, 0.01, 0.06, 0.26, 0.02, 0.0, 0.09, 0.01, 0.01, 0.15, 0.22, 0.02, 0.15, 0.14, 0.0, 0.01], "other_optical_frequencies_cm-1": [79, 126, 153, 224, 233, 268, 322, 404, 406, 430, 518, 594, 597, 660, 667, 1085, 1096, 1139, 1142, 1236, 3736], "highest_polar_longitudinal_frequency_cm-1": 3755}, "ground_state": {"method": "r²SCAN", "program": "dft", "energy_above_hull_meV_per_atom": 0, "magnetic_order": "none"}, "notes_on_the_results": {"notes": ["Of the 4.14 that the ions add to the mean permittivity, 1.49 comes from the vibration at 356 cm⁻¹ (kinetic energy 61% Al and 37% O), 0.41 from that at 150 cm⁻¹ (79% H and 17% O) and 0.34 from that at 367 cm⁻¹ (63% Al and 35% O). The polar vibrations' mean frequency, weighted by what each adds and taken over inverse squares, is 306 cm⁻¹.", "The lowest optical vibration's kinetic energy is 84% O and 10% S, and the highest one's 94% H.", "The structure's symmetry forbids piezoelectricity."], "on_the_method": {"known_error": "In our tests against measurements, in r²SCAN, electronic permittivities of main-group and closed-shell compounds were typically 4% too high (65 crystals), and static ones under 20 were 4% off (85, mostly measured at room temperature), but no tested crystal was molecular or hydrogen-bonded."}}, "run_times": {"this_property": ["r²SCAN DFPT Γ-point phonons, permittivity and Born charges with their ground state (16 atoms, 64 k-points, further k-points of its own for the field's response): 21 s on 16 vCPUs (AMD EPYC)."]}}